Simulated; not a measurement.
{"material": "amorphous SiO₂/largely crystalline HfO₂ with an oxide layer of 75% Mo and 25% La", "family": "dipole layers between amorphous silica and largely crystalline hafnia", "design": {"dopant": "Mo", "codopant": "La", "share": 25}, "added_cations_1e14_per_cm2": {"La": 1.81, "Mo": 5.44}, "method": "Learned potentials made this structure. NEP89 quenched the two films, and PET-MAD relaxed them, and then, with every mass set to 25 u, melted the middle of the stack at 5000 K, held it at 3200 K for 4.5 ps, cooled it to 1400 K in 9 ps and then to 100 K, and relaxed it. r²SCAN at 500 eV (PAW, Γ point, dipole correction) then relaxed it for up to 12 steps, towards 0.12 eV/Å. Atoms tagged 0 stayed where the potentials put them, and those tagged 2 moved as one body. The undoped stacks' and crystalline oxides' values were calculated beforehand in the DFT code, with the same PAW files. A threshold shift is the vacuum step of a blank, which is the same stack with a layer of HfO₂, less this stack's.", "check_against_measurements": "This method missed its check: for six elements, differences between mean shifts were 0.32 V off, where 0.25 was allowed and predicting no change gives 0.44. That supports a large change's direction, and not its size. The other quantities are unchecked. No measured shift was compared for Mo.", "limits": "There is no silicon channel, gate metal or fixed charge, and the layer was put at the interface by hand. The potentials have no explicit long-range electrostatics. PET-MAD's energies favour large dipoles more than r²SCAN's do, so it probably exaggerates differences between layers. The slab's free faces can set its gap. The melt's height is fixed by an assumed volume for each oxide, which the added thickness mostly repeats.", "note": "This is one small glass. Its step scatters from glass to glass by 0.6 to 1.2 V, depending on the layer, so only the mean of many is a prediction. A state's shares are as the DFT code divides it among the atoms, and another division would give other shares.", "zero_of_the_shifts": "The blank only adds HfO₂ to HfO₂, which should shift nothing, yet its vacuum step lies 0.26 ± 0.05 V from that of the stack with no layer, for an unknown cause. So the zero of these shifts is unsure by about that much, and those from the blank were mostly more negative than the measured ones.", "threshold_shift_of_all_cells_V": {"mean": -0.326, "standard_error": 0.084, "cells": 125, "mean_from_the_stack_with_no_layer": -0.053}, "r2SCAN": {"vacuum_step_hafnia_less_silica_eV": -0.65, "slab_gap_eV": 2.787, "highest_filled_state_shares": {"O": 0.95, "Si": 0.0, "Hf": 0.04, "Mo": 0.0, "La": 0.0}, "lowest_empty_state_shares": {"O": 0.4, "Si": 0.02, "Hf": 0.0, "Mo": 0.57, "La": 0.01}, "threshold_shift_V": -0.745, "largest_force_left_eV_per_angstrom": 1.235, "dopants": {"La": {"effective_coordination_number": 6.04, "oxygen_bond_angstrom": 2.449, "share_of_its_oxygens_on_Si": 0.07, "share_of_its_oxygens_on_Hf": 0.43}, "Mo": {"effective_coordination_number": 3.84, "oxygen_bond_angstrom": 1.775, "share_of_its_oxygens_on_Si": 0.12, "share_of_its_oxygens_on_Hf": 0.44}}, "Si_O_Si_bridges": 46, "oxygens_on_one_Si": 4, "O_O_bonds": 0}, "structure_from_the_learned_potentials": {"cell_angstrom": [10.5, 10.5, 31.0], "elements": "O O Si O Si O O O O O Si Si O O O O O O O Si O O Si O O O O O Si O O O O Si O Si O Si O O Si O O O Si O O O Si O Si Si Si Si Si O O O O O O O O O Si Si Si Si O Si O Si O O O Hf O O O O O O O Hf Hf O O O O O Hf Hf O O O O O O Hf Hf O O Hf O Hf O O Hf Hf O Hf Hf O O Hf O Hf O O Hf O O O O O O Hf O Hf O O Hf O O O Hf O Hf Hf O O Hf Hf O O O O O O Mo O Mo Mo O O O O O O Mo La O O O O O La Mo O O O O Mo", "tags": "11101100100001111100010011001010101110101001101101000000001100000111111121221212111222211121221111211111122112211222122221212222112211121122211211111111111111111111111111111", "positions_angstrom": [[1.8, 3.938, 12.009], [8.391, 6.335, 10.88], [1.2, 0.675, 9.499], [2.556, 7.418, 8.936], [0.274, 4.157, 11.479], [8.217, 1.87, 13.645], [2.048, 0.667, 8.109], [3.734, 3.728, 6.176], [1.262, 9.638, 10.042], [0.396, 8.59, 7.892], [4.088, 7.032, 8.586], [5.14, 9.681, 7.057], [4.251, 5.845, 7.498], [3.209, 1.41, 12.951], [4.476, 0.333, 11.008], [7.913, 4.344, 12.711], [0.281, 7.21, 10.096], [0.008, 5.627, 12.143], [7.866, 5.01, 7.787], [4.957, 4.532, 6.86], [5.914, 10.472, 8.258], [8.341, 10.374, 9.339], [1.022, 4.642, 8.749], [4.654, 8.32, 7.796], [6.463, 10.398, 12.662], [6.373, 9.029, 10.447], [7.579, 8.41, 8.087], [7.849, 2.363, 8.526], [8.997, 3.288, 13.355], [9.134, 9.117, 6.015], [9.936, 2.939, 12.045], [1.551, 3.405, 7.838], [7.037, 4.272, 10.176], [1.189, 8.236, 9.24], [5.446, 0.192, 19.845], [9.822, 6.89, 11.339], [4.661, 8.303, 12.112], [7.139, 3.821, 8.606], [2.389, 4.918, 9.663], [9.204, 5.132, 5.644], [3.038, 4.449, 11.074], [6.347, 9.361, 5.981], [3.873, 10.435, 6.384], [10.447, 4.254, 9.882], [5.45, 9.653, 11.609], [7.524, 7.031, 5.9], [6.127, 6.03, 12.081], [10.242, 1.42, 9.524], [2.306, 0.413, 6.526], [2.081, 1.508, 10.556], [7.704, 5.474, 6.238], [7.001, 9.549, 9.082], [0.225, 5.644, 6.031], [2.143, 3.384, 6.296], [7.676, 8.526, 6.462], [5.615, 3.677, 8.077], [6.231, 4.824, 5.832], [2.024, 1.841, 5.792], [4.924, 6.742, 9.912], [7.798, 1.629, 11.071], [0.423, 7.21, 5.575], [0.58, 5.734, 7.625], [1.295, 9.807, 5.86], [1.266, 4.502, 5.467], [0.193, 8.676, 6.3], [4.828, 6.772, 11.529], [7.371, 5.206, 11.458], [8.603, 1.414, 9.649], [9.708, 8.158, 12.309], [7.146, 1.387, 12.538], [5.855, 2.38, 12.891], [3.473, 1.58, 11.324], [9.226, 6.941, 23.699], [3.947, 0.314, 21.921], [7.477, 9.694, 25.472], [5.729, 8.405, 25.092], [3.914, 8.325, 21.655], [2.231, 4.422, 23.509], [6.025, 5.286, 16.671], [3.98, 2.011, 25.531], [9.392, 8.224, 19.643], [5.672, 7.852, 20.001], [4.001, 6.766, 18.08], [9.233, 3.163, 25.097], [0.478, 0.578, 23.998], [5.734, 4.413, 23.512], [0.482, 2.011, 25.526], [8.715, 5.0, 16.96], [0.518, 0.376, 21.884], [7.579, 3.072, 21.157], [9.227, 8.406, 25.091], [9.219, 9.59, 21.408], [3.974, 9.696, 25.467], [7.478, 7.254, 25.519], [4.017, 3.003, 21.756], [0.38, 6.259, 18.155], [4.112, 5.544, 21.736], [7.603, 8.3, 21.463], [7.478, 5.822, 23.992], [0.607, 1.598, 20.191], [7.458, 0.259, 21.824], [2.221, 0.32, 19.928], [5.741, 9.403, 21.387], [2.291, 2.791, 19.862], [2.19, 9.417, 21.41], [3.976, 7.256, 25.518], [3.978, 4.451, 25.464], [2.267, 4.148, 21.405], [7.41, 6.701, 16.229], [0.474, 9.697, 25.463], [3.977, 5.825, 23.992], [7.45, 6.861, 20.045], [7.416, 5.551, 21.816], [7.482, 2.009, 25.533], [3.979, 0.578, 24.004], [0.48, 4.452, 25.46], [3.856, 6.905, 20.142], [5.732, 9.664, 23.514], [2.229, 6.944, 23.694], [5.733, 3.16, 25.099], [2.231, 1.692, 23.71], [0.412, 8.33, 21.65], [5.728, 6.938, 23.702], [9.204, 5.573, 19.894], [2.226, 9.668, 23.509], [9.231, 4.417, 23.509], [2.231, 3.163, 25.095], [5.732, 1.688, 23.717], [3.906, 1.536, 20.318], [2.177, 8.045, 19.852], [9.229, 1.692, 23.713], [7.48, 0.575, 24.006], [0.409, 3.043, 21.594], [0.233, 9.673, 17.676], [9.922, 3.901, 14.471], [2.227, 8.408, 25.088], [0.46, 5.577, 21.861], [5.772, 4.125, 21.354], [0.478, 5.827, 23.987], [7.483, 4.45, 25.467], [9.222, 9.667, 23.512], [9.201, 4.208, 21.398], [0.557, 6.841, 20.226], [0.479, 7.256, 25.514], [2.203, 5.543, 20.002], [3.673, 3.761, 14.479], [4.008, 3.621, 17.449], [5.787, 7.848, 15.897], [0.795, 3.971, 16.87], [4.424, 2.259, 14.069], [3.256, 6.405, 15.322], [5.563, 4.061, 17.936], [10.113, 4.651, 17.951], [4.749, 1.372, 15.451], [9.447, 0.452, 19.892], [8.015, 10.155, 17.703], [3.22, 8.969, 16.466], [6.722, 2.824, 17.477], [9.211, 7.886, 16.304], [4.064, 7.51, 16.442], [7.377, 1.435, 19.344], [0.63, 7.238, 14.566], [9.637, 9.766, 14.519], [9.86, 3.184, 19.164], [3.588, 5.76, 11.866], [8.09, 7.082, 14.314], [1.444, 5.0, 14.719], [9.232, 8.923, 17.835], [5.944, 5.273, 19.567], [3.999, 3.122, 11.013], [7.614, 7.326, 18.095], [5.37, 2.875, 19.669], [9.628, 8.106, 14.215]]}, "structure_after_r2SCAN": {"cell_angstrom": [10.5, 10.5, 31.0], "elements": "O O Si O Si O O O O O Si Si O O O O O O O Si O O Si O O O O O Si O O O O Si O Si O Si O O Si O O O Si O O O Si O Si Si Si Si Si O O O O O O O O O Si Si Si Si O Si O Si O O O Hf O O O O O O O Hf Hf O O O O O Hf Hf O O O O O O Hf Hf O O Hf O Hf O O Hf Hf O Hf Hf O O Hf O Hf O O Hf O O O O O O Hf O Hf O O Hf O O O Hf O Hf Hf O O Hf Hf O O O O O O Mo O Mo Mo O O O O O O Mo La O O O O O La Mo O O O O Mo", "tags": "11101100100001111100010011001010101110101001101101000000001100000111111121221212111222211121221111211111122112211222122221212222112211121122211211111111111111111111111111111", "positions_angstrom": [[1.832, 3.937, 11.951], [8.412, 6.344, 10.871], [1.21, 0.682, 9.508], [2.556, 7.418, 8.936], [0.307, 4.188, 11.512], [8.203, 1.957, 13.685], [2.048, 0.667, 8.109], [3.734, 3.728, 6.176], [1.272, 9.643, 10.033], [0.396, 8.59, 7.892], [4.088, 7.032, 8.586], [5.14, 9.681, 7.057], [4.251, 5.845, 7.498], [3.226, 1.518, 12.953], [4.479, 0.36, 11.032], [7.949, 4.402, 12.719], [0.281, 7.228, 10.107], [0.04, 5.663, 12.171], [7.866, 5.01, 7.787], [4.957, 4.532, 6.86], [5.914, 10.472, 8.258], [8.331, 10.394, 9.337], [1.022, 4.642, 8.749], [4.654, 8.32, 7.796], [6.464, 10.492, 12.675], [6.394, 9.073, 10.47], [7.579, 8.41, 8.087], [7.849, 2.363, 8.526], [9.02, 3.355, 13.409], [9.134, 9.117, 6.015], [9.972, 2.986, 12.119], [1.551, 3.405, 7.838], [7.053, 4.279, 10.175], [1.189, 8.236, 9.24], [4.595, 1.534, 19.618], [9.831, 6.906, 11.362], [4.696, 8.326, 12.114], [7.139, 3.821, 8.606], [2.412, 4.932, 9.619], [9.204, 5.132, 5.644], [3.055, 4.476, 11.042], [6.347, 9.361, 5.981], [3.873, 10.435, 6.384], [10.463, 4.27, 9.905], [5.472, 9.698, 11.639], [7.524, 7.031, 5.9], [6.133, 6.035, 12.069], [10.246, 1.422, 9.537], [2.306, 0.413, 6.526], [2.102, 1.516, 10.551], [7.704, 5.474, 6.238], [7.001, 9.549, 9.082], [0.225, 5.644, 6.031], [2.143, 3.384, 6.296], [7.676, 8.526, 6.462], [5.615, 3.677, 8.077], [6.231, 4.824, 5.832], [2.024, 1.841, 5.792], [4.96, 6.779, 9.894], [7.804, 1.674, 11.092], [0.423, 7.21, 5.575], [0.58, 5.734, 7.625], [1.295, 9.807, 5.86], [1.266, 4.502, 5.467], [0.193, 8.676, 6.3], [4.849, 6.801, 11.513], [7.387, 5.226, 11.45], [8.602, 1.427, 9.669], [9.691, 8.167, 12.321], [7.132, 1.488, 12.568], [5.852, 2.497, 12.924], [3.489, 1.622, 11.324], [8.372, 8.267, 23.458], [3.088, 1.625, 21.684], [6.623, 11.02, 25.231], [4.875, 9.731, 24.851], [3.075, 9.636, 21.37], [1.377, 5.747, 23.268], [5.16, 6.593, 16.586], [3.126, 3.337, 25.29], [8.504, 9.497, 19.433], [4.837, 9.198, 19.719], [3.146, 8.22, 17.732], [8.379, 4.488, 24.856], [-0.376, 1.903, 23.757], [4.88, 5.739, 23.271], [-0.372, 3.337, 25.285], [7.875, 6.13, 16.729], [-0.329, 1.691, 21.651], [6.673, 4.4, 20.93], [8.373, 9.732, 24.85], [8.359, 10.897, 21.166], [3.12, 11.021, 25.226], [6.624, 8.58, 25.278], [3.159, 4.32, 21.532], [-0.59, 7.603, 17.932], [3.239, 6.879, 21.476], [6.736, 9.613, 21.236], [6.624, 7.148, 23.751], [-0.253, 2.923, 19.999], [6.608, 1.583, 21.548], [1.368, 1.64, 19.695], [4.892, 10.725, 21.141], [1.425, 4.119, 19.651], [1.349, 10.732, 21.175], [3.122, 8.582, 25.277], [3.124, 5.777, 25.223], [1.415, 5.492, 21.163], [6.69, 7.829, 15.952], [-0.38, 11.023, 25.222], [3.123, 7.15, 23.751], [6.574, 8.168, 19.805], [6.551, 6.886, 21.548], [6.628, 3.335, 25.292], [3.125, 1.903, 23.763], [-0.374, 5.778, 25.219], [3.014, 8.234, 19.825], [4.878, 10.99, 23.273], [1.375, 8.27, 23.453], [4.879, 4.486, 24.858], [1.377, 3.018, 23.469], [-0.438, 9.655, 21.412], [4.874, 8.264, 23.461], [8.349, 6.838, 19.64], [1.372, 10.993, 23.268], [8.377, 5.742, 23.268], [1.377, 4.489, 24.854], [4.878, 3.014, 23.476], [3.036, 2.85, 20.103], [1.321, 9.371, 19.606], [8.375, 3.018, 23.472], [6.626, 1.9, 23.764], [-0.424, 4.351, 21.423], [-0.581, 10.779, 17.454], [9.917, 3.989, 14.546], [1.373, 9.734, 24.847], [-0.399, 6.895, 21.597], [4.89, 5.461, 21.121], [-0.376, 7.152, 23.746], [6.629, 5.776, 25.226], [8.368, 10.993, 23.271], [8.343, 5.48, 21.158], [-0.287, 8.182, 19.99], [-0.375, 8.582, 25.273], [1.347, 6.867, 19.723], [3.567, 4.003, 14.343], [3.03, 4.959, 17.083], [5.099, 8.961, 15.44], [-0.021, 5.125, 17.069], [4.358, 2.49, 14.051], [2.761, 7.112, 15.072], [4.606, 5.294, 17.704], [9.194, 5.968, 17.864], [4.549, 1.714, 15.528], [8.612, 1.756, 19.657], [7.24, 11.391, 17.446], [2.423, 9.788, 15.546], [5.726, 4.059, 17.19], [8.38, 9.117, 15.988], [3.383, 8.498, 15.96], [6.547, 2.737, 19.121], [-0.026, 7.398, 14.914], [9.801, 10.069, 14.107], [8.881, 4.487, 19.123], [3.599, 5.799, 11.809], [7.601, 7.759, 14.118], [1.257, 5.304, 15.085], [8.387, 10.1, 17.575], [5.002, 6.591, 19.31], [4.03, 3.152, 10.972], [6.829, 8.523, 17.826], [4.462, 4.209, 19.404], [9.325, 8.462, 14.159]]}, "run_times": ["melt and quench of 2 cells with the learned potential PET-MAD, 64 runs (173 atoms): 2,351 to 5,609 s each on 4 vCPUs (AMD EPYC, Intel Xeon).", "r²SCAN relaxation, 127 runs (173 atoms): 161 to 933 s each on 16 vCPUs (AMD EPYC, Intel Xeon).", "HSE06 single point, 4 runs (173 atoms): 524 to 1,061 s each on 16 vCPUs (AMD EPYC, Intel Xeon)."]}